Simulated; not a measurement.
{"formula": "In2Pu2Br7", "space_group": "Cmmm", "property": "relaxed structure and formation energy", "method": {"name": "r²SCAN+rVV10", "program": "dft", "known_error": "On compounds of Pa to Cm in our tests, with or without rVV10, it missed over 50 measured formation enthalpies by 0.07 to 0.08 eV per atom and 147 volumes by 2.2% on average."}, "notes": ["A learned potential took the relaxation's first steps, and DFT finished it. No distortion of lower symmetry was looked for, except any that an order of spins or orbitals brings, so the crystal may be unstable against one.", "The values with spin–orbit coupling rest on a further run, with no atom moved and the spins started along c. All the others leave it out. With Pa to Cm we haven't tested the coupling's effect on the formation energy against measurement, and it can differ much between functionals and between programs.", "The hull is built from a list of measured and predicted phases of these elements, in the same method. Most of those were relaxed by a learned potential and then loosely by DFT, which in a few left the potential's cell as it was.", "In our tests the cohesive energies of Th to Cm missed by up to 1 eV per atom.", "The density takes Pu's mass number as 244.", "A label such as Br1 counts that element's sites, in the structure's order.", "The formation energy is relative to fcc In, distorted δ-Pu (not its usual form, antiferromagnetic in r²SCAN+rVV10, unlike the real metal) and solid Br₂.", "Our list of phases has no other structure of this formula, so none was compared.", "A partly filled 5f shell has several states in r²SCAN, and a calculation can end in one that is up to 0.1 eV per atom above the lowest, with another gap and another ranking of the magnetic orders. In our tests, r²SCAN's volumes for metals with moments on plutonium ran from 6% too small to 10% too large.", "The moments on plutonium are the spins alone, without the orbital moment, which opposes the spin and is usually as large or larger. The real moments on plutonium, and their order, may be quite different, and in many such metals they vanish. With five 5f electrons plutonium's real moment is about 1 μB at most, and with six it is zero, so a larger spin here doesn't mean a larger real moment.", "Plutonium has no stable isotope, so this crystal is radioactive.", "Without a U, r²SCAN+rVV10 can turn an insulating oxide or halide with moments into a metal.", "r²SCAN+rVV10 can give a metal moments that are too large, or that the real one lacks, and can choose the wrong order."], "caution": "Some of these results are doubtful; see the notes after them.", "values": {"formation_energy_eV_per_atom": -1.479, "energy_above_hull_meV_per_atom": 64, "cohesive_energy_eV_per_atom": 3.58, "band_gap_eV": 0.0, "states_at_fermi_level_per_eV_per_atom": 0.73, "unenhanced_sommerfeld_coefficient_mJ_per_K2_per_mol_of_atoms": 1.71, "density_g_per_cm3": 5.71, "volume_Å3_per_atom": 33.75, "magnetic_order": "ferromagnetic", "kind_of_order_is_decided_in_this_method": false, "net_moment_μB_per_formula_unit": 11.0, "formation_energy_with_spin_orbit_eV_per_atom": -1.432, "band_gap_with_spin_orbit_eV": 0.0, "states_at_fermi_level_with_spin_orbit_per_eV_per_atom": 0.84, "dimensions_of_bonding": 3, "is_polar": false, "nearest_neighbours_Å": {"Pu–Br": 2.97, "In–Br": 3.2}, "neighbours": {"In": "6 Br (2 at 3.20 and 4 at 3.32 Å)", "Pu": "7 Br (4 at 2.97, 2 at 3.05 and 1 at 3.08 Å)", "Br1": "2 Pu at 3.08 Å (180° apart)", "Br2": "2 Pu at 3.05 Å and 2 In at 3.20 Å", "Br3": "2 Pu at 2.97 Å (100° apart) and 2 In at 3.32 Å"}, "shortest_distances_of_other_pairs_Å": {"In–In": 3.89}, "lowest_mixture_of_other_formulas": [{"formula": "PuBr3", "space_group": "C2/m", "share_of_atoms": 0.727, "formation_energy_eV_per_atom": -1.936, "structure_is_from": "the Materials Project"}, {"formula": "InBr", "space_group": "Cmcm", "share_of_atoms": 0.182, "formation_energy_eV_per_atom": -0.741, "structure_is_from": "the Materials Project"}, {"formula": "In", "share_of_atoms": 0.091}], "energy_above_that_mixture_meV_per_atom": 64}, "structure": {"cell": {"a": 9.033, "b": 11.093, "c": 7.41}, "sites": [["In", "4g", 0.2845, 0, 0], ["Pu", "4j", 0, 0.222, 0.5], ["Br", "2c", 0.5, 0, 0.5], ["Br", "4k", 0, 0, 0.2571], ["Br", "8m", 0.25, 0.25, 0.2439]], "relaxed_in": "r²SCAN+rVV10", "before_relaxation": {"source": "a calculated one from the Alexandria database", "space_group": "C2/m", "cell": {"a": 12.211, "b": 8.903, "c": 7.526, "beta": 94.89}, "sites": [["In", "4g", 0, 0.2353, 0], ["Pu", "4i", 0.244, 0, 0.5363], ["Br", "2c", 0, 0, 0.5], ["Br", "4i", 0.4577, 0, 0.7439], ["Br", "8j", 0.2287, 0.2796, 0.7488]]}}, "notes_on_the_results": {"notes": ["The states at the Fermi level are averaged over about 0.1 eV. Its bands overlap so little that this average may be what gives it most of them, so they and the Sommerfeld coefficient are only rough.", "The crystal's relaxation moved far from the starting structure.", "The crystal's relaxation began in space group C2/m with 11 atoms in the primitive cell, and ended within 0.03 Å of the higher symmetry of space group Cmmm.", "Through its 6 Br, In shares edges with 3 In and 4 Pu, and corners with 4 Pu. Through its 7 Br, Pu shares edges with 4 In and 3 Pu, and corners with 4 In and 1 Pu.", "The magnetic order is undecided, since the lowest states are too close to rank with confidence.", "Any gap is under 0.05 eV, as the valence and conduction bands touch or nearly do. DFT can miss strong correlation in the 5f bands of plutonium, so the real states at the Fermi level may be quite different."]}, "run_times": {"relaxation_and_ground_state": ["The learned potential PET-OMat, first guess at the structure, which DFT may not use (11 atoms): 8 s on 4 vCPUs (Intel Xeon).", "r²SCAN+rVV10 single point (11 atoms, 24 k-points, spin-polarised): 3.4 min on 4 vCPUs (Intel Xeon).", "r²SCAN+rVV10 single point, 22 runs (spin-polarised, light settings): from 10 s (11 atoms, 60 k-points) to 2.9 min (11 atoms, 48 k-points) on 16 vCPUs, summing to 15 min.", "r²SCAN+rVV10 relaxation, 7 runs (spin-polarised): from 42 s (11 atoms, 96 k-points, 2 steps) to 15 min (22 atoms, 48 k-points, 8 steps) on 16 vCPUs, summing to 41 min.", "r²SCAN+rVV10 single point with band energies, 2 runs (11 atoms, 288 k-points, spin-polarised): 62 s (bands at 183 k-points) and 3.0 min (bands at 26 k-points) on 16 vCPUs.", "r²SCAN+rVV10 single point with density of states (11 atoms, 48 k-points, 384-point k-mesh for the density of states, spin-polarised): 72 s on 16 vCPUs (Intel Xeon).", "r²SCAN+rVV10+SOC single point with density of states (11 atoms, 48 k-points, 384-point k-mesh for the density of states): 2.5 min on 16 vCPUs (AMD EPYC).", "Together these used 17 vCPU-hours."]}}